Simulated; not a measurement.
{"formula": "Ag2Ga2GeO6", "space_group": "C2/m", "property": "phonon spectrum", "method": {"name": "harmonic phonons by finite displacements in r²SCAN", "program": "The DFT code for the forces and phonopy 4.13 for the interpolation, with our own scripts for the force constants and sums", "known_error": "In our tests of r²SCAN on insulators without moments, the highest optical frequency at Γ, without any longitudinal shift, was typically 1.3% from the measured one (91 crystals) and the entropy at 298 K 1.2% (62), with nine in ten within about 6 and 4%, but one soft polar mode was 30% too low."}, "notes": ["The force constants are from frozen waves at 6 distinct wavevectors, on a superlattice that is at least 10 Å across.", "The LO–TO splitting is from Born charges and ε∞ found by perturbation theory with r²SCAN.", "The optical frequencies at Γ are without the shift of the longitudinal modes.", "The sums over the modes are given whether or not the crystal survives to each temperature, and leave out anharmonicity and thermal expansion.", "An instability between the calculated wavevectors could be missed, as could a weak one to a uniform strain.", "The Debye temperature is that of a Debye spectrum with the same mean frequency, and can lie far from the usual one, which rests on the sound waves.", "Wavevectors q are in the reciprocal axes of the conventional cell. After ≡ comes the shortest equivalent one.", "The remaining notes are on the crystal's structure and ground state.", "r²SCAN puts Cu's and Ag's filled d levels too high, so such a compound's gap is typically 0.8 to 1.5 eV too narrow, and can close."], "caution": "Some of these results are doubtful; see the notes after them.", "structure": {"cell": {"a": 5.076, "b": 8.806, "c": 6.344, "beta": 101.43}, "sites": [["Ag", "4g", 0, 0.1659, 0], ["Ga", "4h", 0, 0.3377, 0.5], ["Ge", "2c", 0, 0, 0.5], ["O", "4i", 0.3538, 0, 0.6552], ["O", "8j", 0.1175, 0.1634, 0.3379]], "relaxed_in": "r²SCAN", "starting_structure": "a calculated one from the Alexandria database"}, "values": {"has_imaginary_modes": false, "highest_frequency_cm-1": 705, "optical_frequencies_at_gamma_cm-1": [65, 71, 97, 106, 139, 157, 162, 237, 291, 293, 316, 320, 378, 384, 384, 400, 416, 425, 434, 462, 479, 495, 537, 554, 584, 602, 624, 624, 632, 672], "highest_longitudinal_frequency_at_gamma_cm-1": 705, "frequencies_at_zone_boundary_cm-1": {"q = (0, 0, 1/2)": [18, 24, 52, 53, 100, 103, 139, 148, 158, 175, 179, 289, 296, 311, 318, 378, 383, 387, 394, 414, 417, 456, 459, 465, 502, 541, 552, 599, 603, 619, 647, 686, 694], "q = (1, 0, 0) ≡ (0, 1, 0)": [46, 74, 76, 92, 95, 98, 143, 169, 187, 200, 224, 233, 263, 266, 328, 351, 400, 414, 416, 419, 441, 449, 485, 500, 509, 551, 578, 588, 593, 617, 644, 652, 655], "q = (1, 0, 1/2) ≡ (0, 1, 1/2)": [49, 73, 89, 102, 130, 162, 164, 164, 168, 185, 196, 201, 264, 271, 328, 344, 394, 413, 425, 431, 440, 445, 482, 493, 498, 545, 559, 576, 598, 618, 632, 669, 674], "q = (1/2, 1/2, 0)": [49, 71, 77, 94, 105, 108, 155, 175, 178, 193, 203, 239, 265, 272, 350, 351, 379, 398, 410, 432, 435, 447, 480, 495, 503, 558, 561, 590, 620, 626, 636, 640, 665], "q = (1/2, 1/2, 1/2)": [51, 73, 84, 100, 115, 134, 166, 175, 176, 194, 196, 204, 263, 270, 342, 351, 388, 397, 408, 428, 434, 454, 475, 484, 506, 553, 561, 586, 612, 623, 625, 658, 680]}, "dispersion_cm-1": {"(ζ, 0, 0)": {"ζ = 0": [0, 0, 0, 66, 71, 97, 106, 139, 157, 163, 237, 291, 293, 316, 331, 378, 384, 384, 415, 425, 434, 462, 479, 489, 536, 537, 554, 602, 624, 624, 626, 640, 672], "ζ = 1/2*": [50, 67, 86, 87, 106, 122, 138, 157, 181, 200, 205, 233, 261, 314, 327, 353, 377, 383, 409, 442, 447, 452, 472, 476, 529, 547, 553, 591, 623, 628, 633, 641, 666], "ζ = 1": [46, 74, 76, 92, 95, 98, 143, 169, 187, 200, 224, 233, 263, 266, 328, 351, 400, 414, 416, 419, 441, 449, 485, 500, 509, 551, 578, 588, 593, 617, 644, 652, 655]}, "(0, ζ, 0)": {"ζ = 0": [0, 0, 0, 65, 73, 97, 106, 139, 157, 162, 237, 291, 293, 318, 320, 378, 384, 400, 416, 425, 432, 462, 479, 495, 534, 554, 584, 588, 602, 624, 624, 632, 672], "ζ = 1/2*": [18, 44, 63, 95, 99, 102, 131, 144, 150, 190, 234, 240, 257, 321, 337, 367, 388, 394, 413, 434, 447, 450, 477, 504, 515, 557, 578, 587, 592, 623, 638, 639, 666], "ζ = 1": [46, 74, 76, 92, 95, 98, 143, 169, 187, 200, 224, 233, 263, 266, 328, 351, 400, 414, 416, 419, 441, 449, 485, 500, 509, 551, 578, 588, 593, 617, 644, 652, 655]}, "(0, 0, ζ)": {"ζ = 0": [0, 0, 0, 65, 71, 97, 106, 139, 157, 162, 241, 291, 293, 316, 320, 378, 384, 384, 401, 418, 425, 434, 462, 479, 496, 537, 554, 602, 619, 624, 624, 672, 705], "ζ = 1/4*": [12, 14, 59, 63, 89, 98, 105, 139, 157, 162, 224, 291, 294, 316, 317, 380, 381, 385, 399, 416, 420, 445, 461, 472, 498, 539, 554, 602, 607, 619, 640, 677, 701], "ζ = 1/2": [18, 24, 52, 53, 100, 103, 139, 148, 158, 175, 179, 289, 296, 311, 318, 378, 383, 387, 394, 414, 417, 456, 459, 465, 502, 541, 552, 599, 603, 619, 647, 686, 694]}}, "density_of_states": {"bin_width_cm-1": 40, "percent_of_modes": [0, 7, 9, 7, 7, 6, 3, 2, 6, 6, 8, 8, 5, 5, 5, 9, 5, 1]}, "mean_frequency_cm-1": 356, "mean_frequency_by_element_cm-1": {"Ag": 115, "Ga": 236, "Ge": 280, "O": 488}, "debye_temperature_of_the_mean_frequency_K": 682, "widest_gap_cm-1": 0, "zero_point_energy_meV_per_atom": 66.1, "vibrational_free_energy_meV_per_atom": {"50 K": 66, "100 K": 64, "200 K": 54, "298 K": 36, "600 K": -53, "1000 K": -227}, "vibrational_entropy_J_per_K_mol_atoms": {"50 K": 2.0, "100 K": 5.9, "200 K": 13.7, "298 K": 20.5, "600 K": 35.4, "1000 K": 47.6}, "isochoric_heat_capacity_J_per_K_mol_atoms": {"50 K": 3.6, "100 K": 7.9, "200 K": 14.9, "298 K": 19.0, "600 K": 23.1, "1000 K": 24.3}, "isochoric_specific_heat_at_298_K_J_per_g_K": 0.399, "mean_on_site_force_constant_N_per_m": {"Ag": 129, "Ga": 286, "Ge": 424, "O": 241}, "rms_displacement_along_one_axis_at_298_K_Å": null, "rms_displacement_along_one_axis_at_0_K_Å": null, "rms_displacement_by_axis_at_298_K_Å": null}, "ground_state": {"method": "r²SCAN", "program": "dft", "energy_above_hull_meV_per_atom": 53, "magnetic_order": "none"}, "notes_on_the_results": {"notes": ["No mode is imaginary at the wavevectors that were calculated. Between them the interpolation dips to 11i cm⁻¹ in a few modes, which is probably its own error. Calculated directly at q = (0, 1/3, 0), where it gave 11i, the lowest mode is 18 cm⁻¹.", "The zone's boundary is listed only where a wave doubles the cell. The softest mode there has 46% of its kinetic energy on Ga, 31% on O and 24% on Ge, and moves the atoms mostly along a.", "The spectrum has no gap wider than 6 cm⁻¹.", "The displacements are unsettled and may be far off, and the sums at 50 to 200 K are less sure than the rest, since they rest on the longest waves, which the interpolation makes too soft.", "The dispersion's lines are in the reciprocal axes of the conventional cell, and run from Γ up to the wave that doubles the primitive cell. A point with * is interpolated, which is least sure for the lowest branches, and can make a real mode imaginary. At ζ = 0 the longitudinal modes have their shift for that direction. Here the interpolation may well make the lowest modes too soft."]}, "run_times": {"this_property": ["r²SCAN single point, 24 runs (11 atoms): from 15 s (180 k-points) to 32 s (192 k-points) on 4 vCPUs (AMD EPYC), summing to 11 min.", "r²SCAN single point, 78 runs: from 9 s (22 atoms, 96 k-points) to 71 s (66 atoms, 30 k-points) on 16 vCPUs, summing to 29 min.", "r²SCAN DFPT permittivity and Born charges with their ground state (11 atoms, 180 k-points, further k-points of its own for the field's response): 52 s on 16 vCPUs (AMD EPYC).", "phonopy, phonon spectrum and thermal properties from given force constants (11 atoms): 10 s on 4 vCPUs (AMD EPYC).", "phonopy, phonon density of states from given force constants (11 atoms): 5 s on 4 vCPUs (AMD EPYC).", "phonopy, phonon dispersion from given force constants (11 atoms): 4 s on 4 vCPUs (AMD EPYC).", "Together these used 8.8 vCPU-hours."]}}